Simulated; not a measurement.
{"formula": "Tb11Ni4In9", "space_group": "Cmmm", "property": "plasma frequency and Fermi velocity", "method": {"name": "r²SCAN", "program": "Our DFT code and BoltzTraP2 26.3.1", "known_error": "In our tests on 28 metals, its plasma frequencies missed the measured ones by 13% in the median and were mostly too high, most of all in the magnets Fe and FeSn, at 1.7 and 2.6 times the measured."}, "notes": ["BoltzTraP2 interpolated the bands from 1116 irreducible k-points. The sums over the Fermi surface are at 300 K, without spin–orbit coupling. The plasma frequency is Drude's, unscreened. All electrons are taken to have one mean free path λ, which isn't calculated. Correlations that make electrons heavier are left out.", "The remaining notes are on the crystal's structure and ground state.", "Tb is calculated as trivalent, with its 4f electrons held in the core, so their moment and levels are left out. Its PAW file is pslibrary's, regenerated with an added f projector that was set by agreement with VASP."], "structure": {"cell": {"a": 14.419, "b": 21.649, "c": 3.634}, "sites": [["Tb", "2a", 0, 0, 0], ["Tb", "4g", 0.3128, 0, 0], ["Tb", "4i", 0, 0.161, 0], ["Tb", "4i", 0, 0.3747, 0], ["Tb", "8p", 0.248, 0.1686, 0], ["Ni", "8q", 0.1523, 0.3987, 0.5], ["In", "2c", 0.5, 0, 0.5], ["In", "8q", 0.104, 0.2639, 0.5], ["In", "8q", 0.1491, 0.0705, 0.5]], "relaxed_in": "r²SCAN", "starting_structure": "a calculated one from the Materials Project"}, "values": {"plasma_frequency_eV": 2.52, "rms_fermi_velocity_1e5_m_per_s": 3.42, "resistivity_times_mean_free_path_1e-16_ohm_m2": 29.1, "lowest_plasma_frequency_eV": 1.7, "highest_plasma_frequency_eV": 3.54, "resistivity_times_mean_free_path_along_best_axis_1e-16_ohm_m2": 15.4, "resistivity_times_mean_free_path_along_worst_axis_1e-16_ohm_m2": 57.7}, "ground_state": {"method": "r²SCAN", "program": "our DFT code", "energy_above_hull_meV_per_atom": 0, "magnetic_order_without_4f_moments": "none"}, "notes_on_the_results": {"notes": ["The plasma frequency is 3.54 eV along c, 1.90 along a and 1.70 along b, with a root mean square of 2.52. On their own k-mesh, these sums have 0.49 states per eV and atom at the Fermi level.", "The resistivity times λ is 15.4 × 10⁻¹⁶ Ω m² along c, 48.3 along a and 57.7 along b, with a harmonic mean of 29.1."]}, "run_times": {"this_property": ["Our DFT code, r²SCAN single point with band energies, 10 runs (24 atoms, 99 k-points): from 25 s (bands at 36 k-points) to 2.0 min (bands at 558 k-points) on 16 vCPUs (AMD EPYC), summing to 13 min.", "BoltzTraP2, band interpolation and Boltzmann transport, 5 runs (24 atoms): from 3 s (13 bands, 36 irreducible k-points) to 8 s (14 bands, 1,116 irreducible k-points) on 4 vCPUs (AMD EPYC), summing to 22 s.", "Together these used 3.6 vCPU-hours."]}}